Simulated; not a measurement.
{"formula": "Ba2CeBe2As4", "space_group": "C2/m", "property": "electric field gradients and quadrupole couplings", "method": {"name": "r²SCAN+rVV10", "program": "dft", "known_error": "In our tests on 74 crystals, 83 quadrupole couplings of various elements lay typically 10% from the measured ones, and within 25% four times in five, though small ones can be far off."}, "notes": ["The gradients are for atoms at rest. Vzz is the tensor's principal value of largest size. A coupling is the size of eQVzz/h, for the isotope's tabulated quadrupole moment Q (Stone, IAEA, INDC(NDS)-0833, 2021). A site's number counts its element's sites in the structure's order.", "Spin–orbit coupling is left out, which can move the gradients at and beside Ce. In our tests it moved some heavy elements' by next to nothing, and Bi's in Bi₂Se₃ by over half.", "The remaining notes are on the crystal's structure and ground state.", "r²SCAN leaves the 4f electron of trivalent Ce at the Fermi level, which can make an insulator a metal. A partly filled 4f shell has several states in r²SCAN, and a calculation can end in one that is up to 0.1 eV per atom above the lowest."], "caution": "Some of these results are doubtful; see the notes after them.", "values": {"sites": {"Ba": {"Vzz_1e21_V_per_m2": -2.92, "asymmetry": 0.31, "isotope": "137Ba", "quadrupole_coupling_size_MHz": 16.7, "highest_NQR_line_MHz": 8.47}, "Ce": {"Vzz_1e21_V_per_m2": null}, "Be": {"Vzz_1e21_V_per_m2": 0.074, "asymmetry": 0.95, "isotope": "9Be", "quadrupole_coupling_size_MHz": 0.095, "highest_NQR_line_MHz": 0.054}, "As1": {"Vzz_1e21_V_per_m2": -6.65, "asymmetry": 0.04, "Vzz_axis": "at 58° to its shortest bond (to Be)", "isotope": "75As", "quadrupole_coupling_size_MHz": 50.0, "highest_NQR_line_MHz": 25.0}, "As2": {"Vzz_1e21_V_per_m2": 7.19, "asymmetry": 0.28, "Vzz_axis": "towards a neighbouring Be", "isotope": "75As", "quadrupole_coupling_size_MHz": 54.1, "highest_NQR_line_MHz": 27.4}}}, "structure": {"cell": {"a": 15.269, "b": 4.102, "c": 7.566, "beta": 110.7}, "sites": [["Ba", "4i", 0.1366, 0, 0.5731], ["Ce", "2a", 0, 0, 0], ["Be", "4i", 0.3253, 0, 0.0216], ["As", "4i", 0.2048, 0, 0.1576], ["As", "4i", 0.4758, 0, 0.2434]], "relaxed_in": "r²SCAN+rVV10", "starting_structure": "a calculated one from the Alexandria database"}, "ground_state": {"method": "r²SCAN+rVV10", "program": "dft", "energy_above_hull_meV_per_atom": 29, "magnetic_order": "none"}, "notes_on_the_results": {"notes": ["In 10²¹ V/m², Vzz comes out as +10.3 (asymmetry 0.31) at Ce. That isn't given as a value, since the f shell may be partly filled, and this calculation can't be relied on for which of its orbitals are filled.", "By Löwdin's projections, As1's p orbital along the axis of Vzz holds 1.28 electrons, and the two across it 1.23 each on average; As2's p orbital along the axis of Vzz holds 1.21 electrons, and the two across it 1.28 each on average. These counts move charge from anions to cations, so they compare only between sites with like neighbours, and to about 0.03 electron. In our tests an imbalance of under 0.2 electron followed the gradient poorly.", "Where the asymmetry is near 1, Vzz's sign and axis say little.", "The remaining notes are on the crystal's structure and ground state.", "At its size, the gap in r²SCAN+rVV10 is typically 20 to 40% too narrow, by our tests, and can be under half the real one.", "Its Ce comes out tetravalent, with no moment, which is doubtful in a compound without N, O, F or Cl: in our tests Ce was trivalent in all 30 such compounds that had a gap and a measured structure, though most of their formulas ask for that. So the real crystal, if it exists, may have moments on Ce, and then a narrower gap or none, whatever the method's usual error."]}, "run_times": {"this_property": ["r²SCAN+rVV10 single point with electric field gradients (9 atoms, 200 k-points): 12 s on 16 vCPUs (Intel Xeon).", "r²SCAN+rVV10 single point (9 atoms, 200 k-points): 19 s on 16 vCPUs (Intel Xeon).", "Together these used 8.3 vCPU-minutes."]}}